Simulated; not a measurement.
{"formula": "Y4PTe3", "space_group": "I4/mmm", "property": "optical response and colour of a metal", "method": {"name": "r²SCAN+rVV10", "program": "dft", "known_error": "In our tests on 21 metals, its reflectance near 633 nm missed the measured one by 4 percentage points in the median, but by 19 to 28 in copper, TiN and AuAl₂, and in an earlier test by 38 in VN."}, "notes": ["The spectrum is that of independent particles, without local fields or spin–orbit coupling. The free electrons' damping isn't calculated, but taken as 0.1 eV. The transitions between bands are smeared by 0.1 eV, and their lifetimes, which would smooth peaks and dips, are left out.", "A reflectance is a flat surface's at normal incidence, and the colour is that of its mirror reflection in daylight. They and ε are means over polarisations. The film is free-standing and has that mean ε, and the sunlight is AM1.5G. The sphere is far smaller than the wavelength, and a value for a range is a mean over photon energy. The dip is the lowest clear local minimum from 390 to 750 nm, and its place is only rough.", "The lowest plasmon is taken as the first energy at which ε₁ rises through zero with an ε₂ under 2, or under 5 if that zero is sharp. The strongest peak of energy loss can lie far higher."], "structure": {"cell": {"a": 6.017, "c": 12.168}, "sites": [["Y", "4c", 0, 0.5, 0], ["Y", "4e", 0, 0, 0.2215], ["P", "2a", 0, 0, 0], ["Te", "2b", 0, 0, 0.5], ["Te", "4d", 0, 0.5, 0.25]], "relaxed_in": "r²SCAN+rVV10", "starting_structure": "a calculated one from the Alexandria database"}, "values": {"unscreened_plasma_energy_of_free_electrons_eV": 4.4, "least_unscreened_plasma_energy_over_polarisations_eV": 2.42, "polarisation_of_plasmon_and_onset": "across c", "lowest_plasmon_eV": 1.86, "interband_onset_eV": null, "width_of_clear_window_above_plasmon_eV": 0.0, "reflectance_percent": {"450 nm": 21, "550 nm": 14, "633 nm": 18, "650 nm": 21}, "permittivity_at_633_nm": {"ε1": 0.35, "ε2": 2.6}, "dip_in_reflectance": {"wavelength_nm": 580, "reflectance_percent": 13}, "interband_ε2": {"0.5 eV": 10, "0.75 eV": 23, "1 eV": 18, "1.25 eV": 5.4, "1.5 eV": 3.1, "2 eV": 2.2, "3 eV": 4.1, "5 eV": 8.8}, "colour_CIELAB": {"L*": 46, "a*": 7, "b*": -11, "C*": 14}, "sunlight_absorbed_by_an_opaque_piece_percent": 51, "daylight_through_a_10_nm_film_percent": 76, "width_of_hyperbolic_range_eV": 0.09, "absorption_of_a_small_sphere_in_water_um2_per_um3": {"400 to 700 nm": 14, "700 to 1350 nm": 23}, "mean_interband_ε2_from_800_to_2500_nm": 13}, "ground_state": {"method": "r²SCAN+rVV10", "program": "dft", "energy_above_hull_meV_per_atom": 79, "magnetic_order": "none"}, "notes_on_the_results": {"notes": ["The free electrons' plasma energy is 4.40 eV (5.1 across c and 2.4 along c). The plasmon is given for light polarised across c, where the crystal conducts best. With the transitions between bands, the lowest plasmon lies at 1.86 eV, where that polarisation's ε₁ rises through zero and ε₂, with the free electrons' part, is 1.7. By axis, the lowest plasmons are: 1.86 eV across c and none under 8 eV (a zero at 0.38 eV is too damped) along c.", "Up to 8 eV, the mean ε₂ of the transitions between bands has local peaks of 25 at 0.8 eV and 9.4 at 4.4 eV. For light polarised across c, the ε₂ of the transitions between bands is already over 1 at 0.3 eV, the lowest energy that is looked at, so no onset is given. It is over 1 at the plasmon, so no clear window, in which it would stay under 1, opens there.", "At 633 nm, by axis, ε is 0.94 + 1.7i across c and −0.82 + 4.4i along c. Depending on the polarisation, it reflects 10% across c and 34% along c, a contrast of 24 points.", "Between 0.5 and 5 eV, a small sphere of it in water absorbs with its most prominent peak at 1.60 eV, where its cross-section for each volume is 66 μm² per μm³ and ε is −3.3 + 2.0i for the polarisation that absorbs most. The sphere's plasmon needs ε₁ near −3.5 and a small ε₂.", "From 0.46 eV to 0.55 eV the crystal is hyperbolic: ε₁ is negative for one polarisation and positive for another, and in both larger in size than ε₂. The loss matters least at 0.49 eV, where ε is −98 + 27i across c and 26 + 24i along c. Its lower end is set by the positive ε₁, and just beyond it ε is 18 + 20i along c. Its upper end is set by the positive ε₁, and just beyond it ε is 33 + 33i along c."]}, "run_times": {"this_property": ["r²SCAN+rVV10 single point with independent-particle optics (8 atoms, 245 k-points, 132 bands, k·p interpolation between the k-points): 68 s on 4 vCPUs (AMD EPYC)."]}}